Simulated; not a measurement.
{"formula": "CoSi2", "space_group": "Fm-3m", "property": "dilute substitutional solute", "of": {"solute": "Ba"}, "method": {"name": "r²SCAN supercell, relaxed in a fixed cell and corrected for its strain", "program": "dft", "known_error": "In pure non-magnetic metals, plain r²SCAN missed 22 measured heats of solution by 0.13 eV on average and up to 0.5, 32 changes of volume by 0.6 Å³ and up to 3.8, with transition metals' the worst, and 18 bindings with a vacancy by 0.07 eV and up to 0.2, and all three heats at saturation were 0.3 to 0.7 eV too high; no compound was checked."}, "notes": ["One atom of Ba took the place of one of Co or Si in a supercell of 60 atoms that repeats every 9.9 Å, and the atoms were relaxed in the fixed cell. Each of two unlike sites was calculated.", "No site between the atoms was calculated. Each relaxation kept its starting symmetry, so a lower form with less would have been missed. Zero-point motion and the entropy of vibrations are left out."], "caution": "Some of these results are doubtful; see the notes after them.", "structure": {"cell": {"a": 5.315}, "sites": [["Co", "4a", 0, 0, 0], ["Si", "8c", 0.25, 0.25, 0.25]], "relaxed_in": "r²SCAN", "starting_structure": "a measured one from the Crystallography Open Database"}, "values": {"heat_of_solution_from_its_element_eV": null, "heat_of_solution_at_saturation_eV": null, "change_of_volume_Å3_per_solute_atom": null, "strongest_binding_with_a_neighbouring_vacancy_eV": null}, "ground_state": {"method": "r²SCAN", "program": "dft", "energy_above_hull_meV_per_atom": 0, "magnetic_order": "none"}, "notes_on_the_results": {"notes": ["With the Ba on Co, a check fails. The electrons or holes that it frees crowd the bands of so small a supercell, which can make its energy far too high. With a vacancy of Co at 3.76 Å, a check fails. The electrons or holes that it frees crowd the bands of so small a supercell, which can make its energy far too high. So the numbers below are only as calculated, and none counts as a value.", "Its heat of solution on Co is 5.06 eV, counted from bcc Ba (space group Im-3m). That is for the growth of the host that favours the solute most, with a chemical potential, counted from the element at 0 K, of −1.20 eV for Co, in equilibrium with elemental Si. It would be 5.61 eV on Si, in the growth that favours each. So those differences aren't site preferences. In a growth in which the host is poorest in Co, the Ba prefers the site of Co to that of Si by 0.80 eV. In a growth in which the host is poorest in Si, the Ba prefers the site of Co to that of Si by 0.06 eV. At saturation the heat on Co is 6.43 eV, with chemical potentials, counted from the elements at 0 K, of −0.88 eV for Ba and −0.71 eV for Co, in equilibrium with solid BaSi₂ from the Materials Project. The higher that is, the less dissolves.", "Relaxing moves the nearest atoms: 8 Si by 0.54 Å outwards on average. By the cell's stress and the host's bulk modulus, each atom of Ba would swell the crystal by 33.7 Å³, or 269% of a mean atom's volume. For the fixed cell's strain, 0.60 eV has been taken off its energy there. For so large a misfit, larger cells changed the heats by up to 0.2 eV in our tests. No moment was put on the solute.", "Its binding energy with a vacancy of Co at 3.76 Å is −0.10 eV, so they repel. There the Ba, which is on Co, moves 0.10 Å away from the empty site. That is counted from the solute and the vacancy in cells of their own, with every cell corrected for its strain. A lone vacancy takes 0.81 eV on Co and 2.34 eV on Si, in the growth for which the heat of solution is given.", "With a vacancy of Si at 2.30 Å, the Ba moves over half way into the empty site, and the cell lies 3.02 eV under the two apart. That can part into other defects than those two, so it isn't counted as a binding, though it may be bound."]}, "run_times": {"this_property": ["Choice of a supercell: 4 s on 16 vCPUs (Intel Xeon).", "r²SCAN single point, 7 runs: from 14 s (3 atoms, 3,840 k-points) to 9.5 min (59 atoms, 192 k-points) on 4 vCPUs, summing to 16 min.", "r²SCAN single point, 8 runs: from 30 s (60 atoms, 3×3×3 k-mesh, spin-polarised) to 4.5 min (59 atoms, 192 k-points) on 16 vCPUs (AMD EPYC), summing to 15 min.", "r²SCAN relaxation in a fixed cell, 9 runs (3×3×3 k-mesh): from 23 s (60 atoms, 5 steps) to 1.9 min (59 atoms, 11 steps) on 16 vCPUs (AMD EPYC), summing to 8.5 min.", "r²SCAN relaxation in a fixed cell (59 atoms, 3×3×3 k-mesh, 4 steps): 3 s on one H100 GPU.", "r²SCAN relaxation in a fixed cell, 2 runs (60 atoms, 3×3×3 k-mesh): 65 s (5 steps) and 79 s (4 steps) on 4 vCPUs.", "Together these used 7.5 vCPU-hours and 3 s of an H100.", "Its runs, timed or not, include those on the perfect crystal, but not any shared ones behind its elements' energies and its competing phases."]}}